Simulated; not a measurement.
{"material": "amorphous SiO₂/largely crystalline HfO₂ with an oxide layer of 50% Ac and 50% Sn", "family": "dipole layers between amorphous silica and largely crystalline hafnia", "design": {"dopant": "Ac", "codopant": "Sn", "share": 50}, "added_cations_1e14_per_cm2": {"Ac": 3.63, "Sn": 3.63}, "method": "Learned potentials made this structure. NEP89 quenched the two films, and PET-MAD relaxed them, and then, with every mass set to 25 u, melted the middle of the stack at 5000 K, held it at 3200 K for 4.5 ps, cooled it to 1400 K in 9 ps and then to 100 K, and relaxed it. r²SCAN at 500 eV (PAW, Γ point, dipole correction) then relaxed it for up to 12 steps, towards 0.12 eV/Å. Atoms tagged 0 stayed where the potentials put them, and those tagged 2 moved as one body. The undoped stacks' and crystalline oxides' values were calculated beforehand in the DFT code, with the same PAW files. A threshold shift is the vacuum step of a blank, which is the same stack with a layer of HfO₂, less this stack's.", "check_against_measurements": "This method missed its check: for six elements, differences between mean shifts were 0.32 V off, where 0.25 was allowed and predicting no change gives 0.44. That supports a large change's direction, and not its size. The other quantities are unchecked. No measured shift was compared for Ac. No measured shift was compared for Sn.", "limits": "There is no silicon channel, gate metal or fixed charge, and the layer was put at the interface by hand. The potentials have no explicit long-range electrostatics. PET-MAD's energies favour large dipoles more than r²SCAN's do, so it probably exaggerates differences between layers. The slab's free faces can set its gap. The melt's height is fixed by an assumed volume for each oxide, which the added thickness mostly repeats.", "note": "This is one small glass. Its step scatters from glass to glass by 0.6 to 1.2 V, depending on the layer, so only the mean of many is a prediction. A state's shares are as the DFT code divides it among the atoms, and another division would give other shares.", "zero_of_the_shifts": "The blank only adds HfO₂ to HfO₂, which should shift nothing, yet its vacuum step lies 0.26 ± 0.05 V from that of the stack with no layer, for an unknown cause. So the zero of these shifts is unsure by about that much, and those from the blank were mostly more negative than the measured ones.", "threshold_shift_of_all_cells_V": {"mean": -0.503, "standard_error": 0.077, "cells": 111, "mean_from_the_stack_with_no_layer": -0.244}, "r2SCAN": {"vacuum_step_hafnia_less_silica_eV": -0.722, "slab_gap_eV": 3.115, "highest_filled_state_shares": {"O": 0.94, "Si": 0.0, "Hf": 0.05, "Sn": 0.01, "Ac": 0.0}, "lowest_empty_state_shares": {"O": 0.59, "Si": 0.04, "Hf": 0.07, "Sn": 0.29, "Ac": 0.02}, "threshold_shift_V": -0.194, "largest_force_left_eV_per_angstrom": 0.07, "dopants": {"Ac": {"effective_coordination_number": 5.74, "oxygen_bond_angstrom": 2.518, "share_of_its_oxygens_on_Si": 0.47, "share_of_its_oxygens_on_Hf": 0.53}, "Sn": {"effective_coordination_number": 4.6, "oxygen_bond_angstrom": 2.005, "share_of_its_oxygens_on_Si": 0.42, "share_of_its_oxygens_on_Hf": 0.53}}, "Si_O_Si_bridges": 40, "oxygens_on_one_Si": 16, "O_O_bonds": 0}, "structure_from_the_learned_potentials": {"cell_angstrom": [10.5, 10.5, 30.0], "elements": "O O O O O O O O O O Si O O Si O Si O Si Si Si O O Si O Si Si O O O O O O O O O Si Si Si Si O O O O Si Si Si Si O O O O O O Si O Si Si Si O Si Si O O O Si O O O O O O O O O Hf O O Hf O O O O Hf Hf O Hf Hf O O O O O O O Hf Hf Hf O O O Hf O O O O Hf O O O O O Hf Hf O O O O Hf O O O Hf Hf O O Hf Hf O O O Hf O Hf O O Hf Hf O Hf O Hf O O O Sn O O O O O O O O O O Ac Sn Sn Ac O O O Ac Sn Ac O", "tags": "1111110101100110011011001100011111101000000011001010110101000101010000002122121222221111211211111221122111122212122222112121221122222111112122111111111111111111111111", "positions_angstrom": [[7.949, 8.167, 15.383], [3.381, 4.99, 12.974], [0.065, 3.001, 11.498], [1.083, 0.185, 10.449], [8.346, 7.352, 10.253], [0.136, 4.648, 13.649], [4.453, 9.65, 6.91], [0.843, 7.315, 14.457], [8.537, 1.467, 6.462], [7.716, 8.558, 12.411], [2.877, 5.658, 11.637], [7.376, 3.233, 5.149], [0.946, 4.693, 7.151], [9.756, 1.093, 16.318], [5.702, 0.264, 10.844], [6.876, 3.673, 9.072], [5.668, 2.308, 6.674], [5.898, 0.397, 12.534], [1.48, 3.21, 10.672], [7.638, 4.477, 6.19], [7.448, 4.777, 10.082], [6.973, 2.119, 9.553], [7.037, 1.801, 5.934], [3.736, 7.984, 8.969], [1.075, 7.82, 12.913], [10.274, 10.256, 9.684], [4.227, 7.091, 6.563], [0.634, 2.072, 6.742], [2.06, 8.692, 7.044], [4.71, 1.277, 13.148], [2.216, 7.132, 11.995], [3.991, 5.832, 10.467], [7.36, 0.748, 13.055], [9.549, 5.404, 11.371], [10.23, 7.982, 12.068], [10.15, 5.696, 7.174], [8.876, 8.438, 11.327], [1.544, 3.213, 7.48], [5.978, 0.838, 9.321], [6.539, 0.26, 5.557], [0.088, 8.867, 8.876], [5.784, 6.479, 8.539], [7.687, 3.846, 7.688], [4.573, 2.698, 7.8], [6.209, 8.026, 12.489], [4.816, 6.99, 9.751], [0.469, 8.68, 7.294], [9.09, 5.178, 6.049], [5.588, 7.686, 11.019], [5.279, 3.87, 8.714], [5.385, 9.36, 12.978], [10.352, 9.984, 6.518], [1.737, 4.799, 10.875], [9.753, 4.144, 12.352], [9.738, 0.863, 8.649], [7.15, 6.819, 15.049], [5.798, 6.813, 6.932], [8.72, 5.8, 10.056], [4.536, 1.378, 8.756], [9.944, 0.983, 7.048], [3.575, 8.362, 7.38], [9.043, 9.894, 10.674], [6.461, 5.6, 6.103], [2.548, 2.352, 11.524], [6.073, 9.755, 6.773], [3.317, 8.825, 16.222], [9.519, 5.755, 8.668], [6.605, 8.215, 6.621], [3.15, 3.108, 7.139], [6.627, 10.364, 8.189], [1.504, 2.949, 9.068], [10.481, 7.232, 6.777], [4.642, 1.356, 23.034], [7.821, 2.312, 19.956], [1.14, 8.077, 24.424], [1.137, 9.331, 22.84], [2.77, 8.11, 20.67], [6.389, 5.492, 23.323], [5.967, 2.024, 17.774], [1.142, 6.605, 23.036], [6.388, 4.118, 24.793], [8.136, 9.333, 22.841], [9.889, 5.494, 23.323], [4.642, 2.825, 24.425], [0.083, 10.16, 16.291], [3.001, 1.154, 19.526], [8.273, 4.104, 20.69], [8.352, 5.01, 18.867], [8.139, 6.608, 23.033], [0.977, 5.279, 18.909], [4.565, 10.292, 19.184], [1.143, 4.08, 22.844], [2.891, 1.809, 17.592], [6.478, 10.41, 21.146], [1.12, 4.376, 20.672], [1.194, 9.221, 20.787], [1.742, 9.589, 15.302], [2.891, 1.678, 24.851], [2.889, 4.119, 24.802], [3.888, 3.586, 16.024], [6.28, 1.09, 19.482], [9.885, 1.679, 24.851], [2.892, 6.929, 24.851], [6.365, 4.818, 21.002], [10.177, 2.931, 20.55], [8.04, 9.207, 17.072], [2.408, 3.097, 19.756], [6.389, 9.369, 24.799], [8.14, 1.361, 23.025], [4.64, 6.608, 23.032], [2.838, 0.126, 21.263], [9.887, 0.243, 23.324], [4.501, 4.184, 20.577], [6.388, 6.927, 24.85], [9.89, 6.929, 24.849], [4.646, 9.332, 22.838], [4.637, 4.08, 22.842], [2.889, 0.243, 23.323], [4.317, 4.573, 18.566], [8.212, 0.573, 16.16], [1.139, 1.356, 23.04], [4.688, 8.771, 20.648], [4.641, 8.077, 24.423], [9.744, 10.482, 21.183], [2.89, 9.37, 24.792], [8.14, 2.827, 24.42], [8.084, 8.965, 20.615], [2.915, 5.224, 21.241], [8.14, 4.085, 22.838], [6.394, 1.676, 24.848], [8.139, 8.078, 24.424], [9.888, 4.121, 24.795], [6.392, 0.24, 23.323], [8.161, 7.909, 18.612], [9.836, 5.42, 21.133], [2.653, 3.822, 17.605], [9.756, 6.476, 18.895], [8.145, 10.411, 18.984], [1.14, 2.829, 24.428], [2.482, 0.794, 14.895], [2.89, 5.491, 23.328], [9.885, 9.37, 24.796], [10.145, 6.877, 17.006], [4.782, 2.219, 20.31], [10.373, 5.753, 15.403], [8.358, 3.532, 12.83], [1.682, 9.304, 13.27], [1.311, 4.489, 16.114], [4.747, 7.465, 19.001], [9.923, 2.014, 14.96], [10.091, 8.021, 20.275], [5.938, 6.607, 16.197], [8.223, 5.58, 15.239], [6.579, 2.844, 15.268], [1.114, 0.231, 19.354], [2.336, 3.278, 14.104], [8.048, 2.188, 14.211], [9.734, 1.25, 19.572], [3.008, 0.064, 11.546], [6.49, 7.896, 20.938], [6.093, 9.524, 16.946], [6.286, 6.879, 13.638], [6.435, 4.291, 17.226], [4.834, 8.02, 17.203], [4.804, 1.153, 15.922], [9.974, 1.922, 17.682]]}, "structure_after_r2SCAN": {"cell_angstrom": [10.5, 10.5, 30.0], "elements": "O O O O O O O O O O Si O O Si O Si O Si Si Si O O Si O Si Si O O O O O O O O O Si Si Si Si O O O O Si Si Si Si O O O O O O Si O Si Si Si O Si Si O O O Si O O O O O O O O O Hf O O Hf O O O O Hf Hf O Hf Hf O O O O O O O Hf Hf Hf O O O Hf O O O O Hf O O O O O Hf Hf O O O O Hf O O O Hf Hf O O Hf Hf O O O Hf O Hf O O Hf Hf O Hf O Hf O O O Sn O O O O O O O O O O Ac Sn Sn Ac O O O Ac Sn Ac O", "tags": "1111110101100110011011001100011111101000000011001010110101000101010000002122121222221111211211111221122111122212122222112121221122222111112122111111111111111111111111", "positions_angstrom": [[7.874, 8.098, 15.184], [3.369, 5.043, 12.941], [0.01, 2.978, 11.428], [1.103, 0.22, 10.418], [8.288, 7.373, 10.175], [0.024, 4.613, 13.573], [4.453, 9.65, 6.91], [0.762, 7.224, 14.372], [8.537, 1.467, 6.462], [7.662, 8.552, 12.341], [2.848, 5.658, 11.59], [7.376, 3.233, 5.149], [0.946, 4.693, 7.151], [9.648, 1.022, 16.195], [5.734, 0.183, 10.795], [6.876, 3.673, 9.072], [5.668, 2.308, 6.674], [5.95, 0.348, 12.462], [1.451, 3.197, 10.662], [7.638, 4.477, 6.19], [7.407, 4.804, 10.06], [6.97, 2.121, 9.559], [7.037, 1.801, 5.934], [3.736, 7.984, 8.969], [0.993, 7.737, 12.836], [10.292, 10.263, 9.685], [4.227, 7.091, 6.563], [0.634, 2.072, 6.742], [2.06, 8.692, 7.044], [4.803, 1.288, 13.043], [2.162, 7.126, 11.902], [3.952, 5.795, 10.405], [7.424, 0.666, 12.968], [9.496, 5.398, 11.328], [10.149, 7.888, 11.996], [10.15, 5.696, 7.174], [8.829, 8.434, 11.271], [1.544, 3.213, 7.48], [5.978, 0.838, 9.321], [6.539, 0.26, 5.557], [0.088, 8.867, 8.876], [5.784, 6.479, 8.539], [7.687, 3.846, 7.688], [4.573, 2.698, 7.8], [6.166, 8.001, 12.427], [4.786, 6.964, 9.728], [0.469, 8.68, 7.294], [9.09, 5.178, 6.049], [5.535, 7.692, 10.968], [5.279, 3.87, 8.714], [5.366, 9.338, 12.953], [10.352, 9.984, 6.518], [1.685, 4.788, 10.876], [9.669, 4.106, 12.269], [9.738, 0.863, 8.649], [7.064, 6.745, 14.905], [5.798, 6.813, 6.932], [8.678, 5.822, 10.026], [4.536, 1.378, 8.756], [9.944, 0.983, 7.048], [3.575, 8.362, 7.38], [9.058, 9.898, 10.668], [6.461, 5.6, 6.103], [2.525, 2.377, 11.526], [6.073, 9.755, 6.773], [3.306, 8.903, 16.013], [9.519, 5.755, 8.668], [6.605, 8.215, 6.621], [3.15, 3.108, 7.139], [6.627, 10.364, 8.189], [1.504, 2.949, 9.068], [10.481, 7.232, 6.777], [4.392, 1.086, 22.816], [7.578, 2.079, 19.789], [0.89, 7.807, 24.205], [0.887, 9.061, 22.622], [2.551, 7.865, 20.453], [6.139, 5.223, 23.105], [5.757, 1.944, 17.619], [0.892, 6.336, 22.818], [6.138, 3.848, 24.575], [7.886, 9.063, 22.622], [9.639, 5.224, 23.105], [4.392, 2.556, 24.207], [0.004, 10.106, 16.148], [2.777, 0.915, 19.274], [8.018, 3.877, 20.474], [8.123, 4.829, 18.682], [7.889, 6.339, 22.815], [0.737, 5.078, 18.733], [4.34, 10.055, 18.903], [0.893, 3.81, 22.625], [2.68, 1.606, 17.368], [6.212, 10.157, 20.898], [0.88, 4.14, 20.47], [0.983, 8.977, 20.571], [1.667, 9.592, 15.15], [2.641, 1.408, 24.633], [2.639, 3.849, 24.584], [3.741, 3.496, 15.933], [6.064, 0.867, 19.212], [9.635, 1.409, 24.632], [2.642, 6.66, 24.633], [6.112, 4.576, 20.813], [9.923, 2.705, 20.396], [8.042, 9.069, 16.898], [2.149, 2.836, 19.57], [6.139, 9.1, 24.58], [7.89, 1.091, 22.807], [4.39, 6.338, 22.814], [2.621, -0.125, 21.032], [9.637, -0.027, 23.106], [4.262, 3.901, 20.41], [6.138, 6.657, 24.632], [9.64, 6.659, 24.631], [4.396, 9.062, 22.62], [4.387, 3.811, 22.624], [2.639, -0.026, 23.105], [4.057, 4.383, 18.461], [8.125, 0.472, 16.024], [0.889, 1.086, 22.822], [4.459, 8.562, 20.423], [4.391, 7.807, 24.205], [9.528, 10.249, 20.993], [2.64, 9.1, 24.574], [7.89, 2.557, 24.201], [7.841, 8.736, 20.413], [2.671, 4.965, 21.041], [7.89, 3.815, 22.619], [6.144, 1.406, 24.63], [7.889, 7.808, 24.206], [9.638, 3.851, 24.576], [6.142, -0.029, 23.104], [7.956, 7.746, 18.442], [9.59, 5.184, 20.931], [2.442, 3.64, 17.468], [9.53, 6.275, 18.755], [8.0, 10.231, 18.796], [0.89, 2.559, 24.209], [2.416, 0.738, 14.558], [2.64, 5.221, 23.11], [9.635, 9.1, 24.578], [9.955, 6.84, 16.892], [4.548, 1.944, 20.09], [10.244, 5.702, 15.304], [8.27, 3.471, 12.698], [1.546, 9.234, 13.171], [1.146, 4.436, 16.024], [4.525, 7.297, 18.747], [9.835, 1.983, 14.876], [9.861, 7.784, 20.138], [5.824, 6.614, 16.018], [8.123, 5.506, 15.112], [6.493, 2.795, 15.13], [0.882, -0.008, 19.139], [2.24, 3.298, 13.98], [7.979, 2.164, 14.11], [9.523, 1.038, 19.41], [2.992, 0.058, 11.641], [6.247, 7.656, 20.72], [6.09, 9.473, 16.836], [6.239, 6.782, 13.479], [6.135, 4.253, 17.032], [4.758, 8.044, 17.039], [4.725, 1.038, 15.709], [9.859, 1.814, 17.58]]}, "run_times": ["melt and quench of 2 cells with the learned potential PET-MAD, 64 runs (166 atoms): 2,729 to 7,114 s each on 4 vCPUs (AMD EPYC, Intel Xeon).", "r²SCAN relaxation, 127 runs (166 atoms): 375 to 3,554 s each on 16 vCPUs (AMD EPYC, Intel Xeon).", "HSE06 single point, 3 runs (166 atoms): 745 to 1,917 s each on 16 vCPUs (AMD EPYC, Intel Xeon)."]}